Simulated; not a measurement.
{"material": "amorphous Zr₅₅Hf₃₃Al₁₂ oxynitride with 36% N", "family": "amorphous high-κ oxides", "design": {"base": "Zr", "second": "Hf", "second_percent": 33, "third": "Al", "third_percent": 12, "fourth": null, "fourth_percent": 0, "nitrogen": 36}, "nominal_atomic_percent": {"Al": 4.54, "Hf": 12.48, "N": 22.38, "O": 39.79, "Zr": 20.8}, "method": "One cell of this glass, which learned potentials quenched from the melt and DFT then relaxed. One cell's values scatter about the glass's. Springs kept the hot anions from pairing. So fast a quench leaves more disorder than a real glass has, and the composition may really crystallise or unmix. VASP then calculated the cells in r²SCAN+rVV10 at one k-point, without spin. A cell counts as relaxed if no force is over 0.15 eV/Å. A learned potential proposes how the ions follow a strain or a field, and directions in which it slides are pinned. That can leave one cell's modulus a fifth too high. The moduli are Voigt's averages, an upper bound. Neighbours are counted within 1.32 times the cation's usual distance to its three nearest anions, and their means are over the cations. The mean bond length averages each kind of bond's median. The formation energy is from the elements' crystals and molecules, whose runs had their own cutoff and k-meshes, with no correction. The electrons' responses are plain r²SCAN's. The spectrum is of independent electrons on a finer mesh, with the empty bands raised by HSE06's shift. Tauc's line is fitted where α is 30,000 to 200,000 per cm, and no gap is given where it ends well below the cells' lowest transitions. The index is at 633 nm, from ε∞ in a finite field, with that spectrum's dispersion.", "check_against_measurements": {"summary": "Against measurements on dense films and bulk glasses of oxides and oxynitrides, this method's mean error, and its root-mean-square error in a change, were: density 1% low and 5% (45 cases); Young's modulus 18% low and 21% (29 cases); index 1% high and 3% (34 cases); dielectric constant κ 3% low and 37% (76 cases); Tauc gap 13% low and 23% (31 cases, and 1 with no value). Over amorphous materials of all sorts, they were 1% high and 2% for 50 bond lengths, and 1% high and 13% for 53 coordination numbers. No formation energy or thermal conductivity was compared.", "properties": {"density": {"bar": "met", "least_change_taken_as_resolved": "12%"}, "Young's modulus": {"bar": "missed, with an error in a change of 21% (23% among films), against a bar of 11% and 64% for predicting no change", "least_change_taken_as_resolved": "26%"}, "refractive index": {"bar": "missed, with an error in a change of 4.1% among films, against a bar of 3.5% and 19% for predicting no change", "least_change_taken_as_resolved": "7%"}, "dielectric constant κ": {"bar": "missed, with an error in a change of 37% (45% among films), against a bar of 15% and 90% for predicting no change", "least_change_taken_as_resolved": "57%"}, "Tauc gap": {"bar": "missed, with an error in a change of 23%, against a bar of 9% and 39% for predicting no change", "least_change_taken_as_resolved": "26%"}, "mean bond length": {"bar": "missed, with an error in a change of 2.7% among films, against a bar of 2% and 22% for predicting no change", "least_change_taken_as_resolved": "4%"}, "mean coordination number": {"bar": "missed, with an error in a change of 13% (15% among films), against a bar of 10% and 69% for predicting no change", "least_change_taken_as_resolved": "17%"}}}, "known_limit": "In the comparison with measurements, five of nine films with much La or Zr had a calculated κ of 1.6 to 1.8 times the measured one, though two of LaLuO₃ had a third too little. So a rise in κ that comes from adding either may not be real.", "atoms_in_the_cell": {"Al": 5, "Hf": 13, "N": 23, "O": 41, "Zr": 21}, "density_g_per_cm3": 6.96, "youngs_modulus_gpa": 150.157, "mean_coordination": 5.897, "mean_bond_length_angstrom": 2.105, "formation_energy_ev_per_atom": -2.879, "static_dielectric_constant": 28.479, "refractive_index": 2.438, "tauc_gap_ev": 3.542, "bulk_modulus_gpa": 131.342, "shear_modulus_gpa": 57.335, "electronic_dielectric_constant": 5.594, "hse06_gap_between_levels_at_gamma_ev": 3.58, "failures": [], "structure_from_the_learned_potential": {"cubic_cell_side_angstrom": 10.861, "positions_angstrom": {"Al": [[6.921, 9.191, 10.218], [1.967, 6.013, 1.216], [2.161, 9.979, 7.463], [5.176, 9.339, 7.548], [9.337, 9.231, 2.941]], "Hf": [[8.567, 6.649, 4.185], [2.129, 0.749, 10.306], [5.1, 1.483, 3.672], [4.592, 1.647, 7.723], [9.592, 9.38, 8.861], [9.274, 6.66, 0.742], [3.497, 6.823, 6.766], [10.854, 6.526, 8.671], [3.321, 3.357, 1.802], [9.558, 4.213, 6.0], [8.397, 4.109, 9.028], [10.846, 1.78, 8.054], [10.594, 4.149, 3.045]], "N": [[5.615, 6.21, 3.63], [2.835, 9.685, 10.824], [4.364, 1.127, 1.845], [10.398, 5.602, 4.641], [1.242, 10.433, 5.905], [5.108, 3.451, 0.812], [1.3, 2.893, 3.461], [0.259, 0.069, 0.369], [5.351, 7.755, 6.556], [9.464, 0.206, 7.711], [9.845, 2.457, 9.699], [6.741, 5.276, 8.458], [8.366, 5.639, 2.341], [9.603, 0.182, 2.643], [2.543, 7.749, 5.088], [4.221, 3.359, 3.785], [10.068, 8.442, 4.456], [10.564, 8.325, 7.301], [4.537, 9.14, 3.615], [4.53, 7.669, 1.088], [9.613, 5.298, 10.136], [3.696, 4.83, 6.033], [1.896, 10.247, 2.615]], "O": [[1.219, 0.076, 8.602], [9.383, 5.649, 7.508], [5.883, 2.16, 6.199], [2.467, 4.514, 0.308], [6.462, 5.604, 0.51], [1.815, 2.151, 0.923], [6.4, 1.139, 8.715], [10.434, 8.0, 10.11], [8.322, 10.381, 10.26], [5.415, 8.833, 9.222], [6.408, 10.215, 6.557], [0.277, 5.376, 1.464], [1.941, 7.565, 2.234], [3.473, 0.988, 4.731], [10.053, 2.799, 1.554], [7.873, 8.386, 8.61], [8.603, 2.902, 7.285], [4.341, 3.454, 8.66], [1.051, 4.915, 9.142], [7.135, 3.239, 10.311], [10.115, 8.224, 1.749], [7.813, 7.922, 5.629], [1.453, 6.119, 7.117], [0.412, 3.332, 6.732], [1.822, 7.127, 10.639], [2.805, 2.321, 6.958], [6.647, 0.157, 3.879], [3.836, 6.04, 8.844], [9.319, 3.082, 4.294], [7.655, 8.436, 3.122], [6.714, 3.047, 3.485], [2.789, 8.408, 8.048], [8.702, 0.559, 5.312], [2.931, 5.296, 2.585], [1.579, 2.541, 9.227], [7.639, 5.268, 5.51], [4.048, 1.156, 9.754], [7.668, 7.908, 0.379], [3.88, 10.571, 7.315], [7.507, 1.72, 1.427], [5.926, 10.254, 0.49]], "Zr": [[1.06, 8.92, 0.907], [3.621, 7.062, 3.368], [0.558, 7.245, 5.534], [5.555, 4.557, 4.862], [10.139, 9.988, 5.901], [3.606, 7.911, 10.016], [7.212, 6.898, 7.319], [7.033, 3.889, 1.537], [7.579, 1.053, 7.039], [0.444, 3.758, 10.694], [2.512, 4.15, 7.966], [8.261, 1.436, 3.538], [6.321, 9.085, 4.77], [6.356, 7.136, 1.827], [9.262, 1.056, 0.331], [4.2, 9.873, 1.591], [2.649, 9.94, 4.453], [2.658, 2.978, 5.01], [5.716, 1.483, 0.053], [0.713, 1.03, 2.352], [5.307, 4.827, 9.811]]}}, "structure_relaxed_by_dft": {"cubic_cell_side_angstrom": 10.847, "positions_angstrom": {"Al": [[7.035, 9.185, 10.166], [2.032, 5.986, 1.221], [2.108, 9.996, 7.401], [4.962, 9.361, 7.497], [9.31, 9.202, 2.995]], "Hf": [[8.457, 6.547, 4.228], [2.109, 0.739, 10.263], [5.056, 1.437, 3.693], [4.586, 1.703, 7.694], [9.877, 9.575, 9.072], [9.3, 6.653, 0.782], [3.453, 6.808, 6.747], [10.774, 6.527, 8.654], [3.332, 3.305, 1.778], [9.495, 4.149, 5.959], [8.367, 4.188, 8.968], [10.822, 1.839, 8.015], [10.506, 4.201, 3.01]], "N": [[5.677, 6.203, 3.648], [2.851, 9.674, 10.796], [4.364, 1.117, 1.817], [10.34, 5.574, 4.64], [1.216, 10.464, 5.847], [5.115, 3.439, 0.794], [1.273, 2.922, 3.405], [0.179, 10.816, 0.229], [5.196, 7.854, 6.424], [9.46, 0.241, 7.721], [9.843, 2.516, 9.67], [6.731, 5.441, 8.5], [8.465, 5.517, 2.358], [9.578, 0.173, 2.622], [2.472, 7.716, 5.075], [4.21, 3.326, 3.772], [9.975, 8.418, 4.544], [10.659, 8.38, 7.396], [4.492, 9.11, 3.594], [4.572, 7.665, 1.021], [9.589, 5.307, 10.137], [3.709, 4.843, 5.994], [1.852, 10.273, 2.555]], "O": [[1.15, 0.034, 8.583], [9.404, 5.571, 7.482], [5.876, 2.152, 6.147], [2.5, 4.483, 0.288], [6.496, 5.588, 0.554], [1.783, 2.1, 0.902], [6.366, 1.151, 8.705], [10.491, 7.948, 10.193], [8.314, 10.467, 10.234], [5.618, 8.64, 9.025], [6.362, 10.161, 6.607], [0.326, 5.397, 1.441], [2.017, 7.547, 2.251], [3.382, 0.978, 4.676], [10.039, 2.814, 1.517], [8.133, 8.473, 8.749], [8.611, 2.858, 7.303], [4.359, 3.491, 8.645], [1.041, 4.945, 9.13], [7.093, 3.279, 10.236], [10.148, 8.194, 1.846], [7.693, 7.728, 5.759], [1.459, 6.151, 7.142], [0.438, 3.339, 6.682], [1.91, 7.115, 10.656], [2.816, 2.37, 6.931], [6.595, 0.108, 3.874], [3.82, 6.044, 8.812], [9.358, 2.981, 4.26], [7.64, 8.377, 3.192], [6.697, 2.993, 3.448], [2.949, 8.516, 8.004], [8.633, 0.466, 5.312], [3.003, 5.269, 2.563], [1.581, 2.541, 9.182], [7.653, 5.002, 5.357], [4.012, 1.177, 9.709], [7.703, 7.929, 0.444], [3.801, 10.681, 7.27], [7.483, 1.7, 1.387], [5.893, 10.207, 0.363]], "Zr": [[1.066, 8.858, 0.925], [3.631, 7.008, 3.434], [0.495, 7.209, 5.551], [5.586, 4.495, 4.87], [10.118, 9.954, 5.972], [3.626, 7.901, 9.991], [6.981, 7.246, 7.6], [7.062, 3.85, 1.538], [7.579, 0.998, 7.066], [0.435, 3.789, 10.662], [2.507, 4.175, 7.971], [8.204, 1.384, 3.551], [6.271, 9.01, 4.811], [6.343, 7.128, 1.819], [9.256, 1.129, 0.32], [4.212, 9.876, 1.564], [2.582, 9.901, 4.392], [2.613, 2.997, 4.98], [5.719, 1.476, 10.836], [0.671, 1.078, 2.384], [5.292, 4.835, 9.854]]}}, "run_times": ["melt and quench on the learned potential PET-MAD-S 1.6 (with VASP's single points, to correct its pressure), 6 runs (98 to 103 atoms): 8,035 to 10,134 s each on 4 vCPUs (AMD EPYC).", "r²SCAN+rVV10 relaxation in VASP, 6 runs (98 to 103 atoms): 451 to 1,927 s each on 16 vCPUs (AMD EPYC, Intel Xeon).", "r²SCAN response to a field in VASP, 4 runs (98 to 103 atoms): 1,530 to 1,889 s each on 16 vCPUs (AMD EPYC, Intel Xeon).", "r²SCAN+rVV10 force constants in VASP, 4 runs (98 to 103 atoms): 444 to 1,410 s each on 16 vCPUs (AMD EPYC, Intel Xeon).", "r²SCAN+rVV10 elastic constants in VASP, 6 runs (98 to 103 atoms): 758 to 2,167 s each on 16 vCPUs (AMD EPYC, Intel Xeon).", "HSE06 levels in VASP, 4 runs (98 to 103 atoms): 196 to 310 s each on 16 vCPUs (AMD EPYC, Intel Xeon).", "r²SCAN optical spectrum in VASP, 4 runs (98 to 103 atoms): 464 to 785 s each on 16 vCPUs (AMD EPYC, Intel Xeon)."]}